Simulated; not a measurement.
{"film": "amorphous Nb₂O₅", "guest": "Ba", "charge": "+2", "method": "Plane-wave PAW DFT in our DFT code, at Γ, in fixed periodic cells with one added atom of the guest. Many starts were proposed by a learned potential, and r²SCAN found every structure here, with a cutoff of 330 eV, coarse grids and a held total spin. Energies are single points at those structures, with a free spin and the program's search for lower electronic states, in r²SCAN, r²SCAN+rVV10 and PBEsol at 570 eV, and in HSE06 and DD-PBE0 at 510 eV. (The cutoffs are smooth, and the program's warnings quote their upper ends, 10% higher.) Another method may prefer another site, spin or path than r²SCAN's. DD-PBE0 is PBE0 with 1/ε∞ of exact exchange, here 0.21. A full shell with a wide gap was tested for a magnetic state only in r²SCAN. There is no spin–orbit coupling, and no thermal or zero-point term. A cell's highest filled and lowest empty Kohn–Sham levels are given where they lie at the guest, shifted for its images, which can put them outside the gap.", "cells": "The film is modelled by 6 periodic cells, with no surface, which were chosen from 8 for a low energy and a wide gap. First the learned potential PET-MAD-S 1.6 quenched them from the melt at a median rate of about 60 K/ps, with springs to keep hot anions from pairing. r²SCAN, in an earlier build of our DFT code, then aged each by keeping whichever of over 100 local disturbances lowered it, and r²SCAN+rVV10 relaxed it to zero stress. This record uses 2 of them.", "check_against_measurements": "This film and charge haven't been checked. In the method's main check, which it missed, singly charged ions' barriers in SiO₂ and As₂Se₃ were about a quarter too low. Six looser comparisons were from 56% too low to 31% too high, and four disputed or doubtful measurements were missed by factors of 2 to 9.", "known_errors": "Cells' barriers scatter by a median 21% of their mean. A missed chain leaves a barrier too high, and a missed site too low. Searched twice as hard from another seed, 11 barriers under 2.8 eV moved by a mean of 7% (37% at worst). Higher ones are usually too high: 11 moved by a mean of 12% (39% at worst), mostly downwards. The RPA, at r²SCAN's structures, differed from 113 full shells' barriers by a mean of 4%, and VASP's r²SCAN from 14 barriers by 1%. In cells four times as large, 9 barriers at charge +1 moved by a mean of 1.4%, and 3 other saddles weren't found again. Real films have rarer and deeper traps, and other defects, than a few small cells do.", "film_alone": {"atoms_in_a_cell": {"Nb": 30, "O": 75}, "density_g_per_cm3": 4.68, "r²SCAN_permittivity_at_Γ_as_a_median_of_three_cells": {"static": 28.26, "optical": 4.8}, "gap_at_Γ_eV": {"r²SCAN": 3.12, "r²SCAN+rVV10": 3.12, "PBEsol": 2.72, "HSE06": 4.12, "DD-PBE0": 4.53}}, "definitions": "A cell's barrier is the highest top on the lowest chain of hops found that takes the guest from its lowest site to a site at least 10 Å away, and counts from the lowest site. The search, in r²SCAN, pulled the guest from the low sites in many directions, ran elastic bands between some of them, converged the saddles that mattered, and relaxed to both sides of each. The other methods were run only at the first site and r²SCAN's one or two highest tops, so they can miss their own highest. It's that atom's own barrier, with no field and no other defect. The charge is the whole cell's, and the barrier has no correction for its images. The film's strain energy is that of its atoms as they stand, with the guest taken away, over the untouched film. Its lasting change compares the last site with the first, each emptied and relaxed. Two of the film's atoms count as bonded up to 0.33 Å over their covalent radii's sum, unless both are Si, Ge, B or P and they share two or more N, O or C neighbours. A bond is listed as broken or made only if their distance also changes by over 0.5 Å, and a metal's contacts with metals, Si or Ge aren't listed.", "this_charge's_mean_energy_over_the_stablest_at_mid-gap_eV": {"r²SCAN": 0.0, "HSE06": 0.0}, "mean_barrier_eV": {"r²SCAN": 3.31, "r²SCAN+rVV10": 3.29, "PBEsol": 3.04, "HSE06": 3.41, "DD-PBE0": 3.37}, "methods_spread_percent_of_r²SCAN's": 11, "methods_agree_on_the_cells'_order": true, "rates": {"about": "log₁₀ of the rate a second of such a move, from each method's mean barrier, with an assumed prefactor of 10¹³ a second, no field, and the film and the charge unchanged. An error of 0.2 eV is 1.5 powers of ten at 400 °C.", "100 °C": {"r²SCAN": -31.7, "r²SCAN+rVV10": -31.4, "PBEsol": -28.1, "HSE06": -33.1, "DD-PBE0": -32.5, "r²SCAN's_slowest_and_fastest_cells": [-36.9, -26.5]}, "400 °C": {"r²SCAN": -11.8, "r²SCAN+rVV10": -11.6, "PBEsol": -9.8, "HSE06": -12.5, "DD-PBE0": -12.2, "r²SCAN's_slowest_and_fastest_cells": [-14.7, -8.9]}}, "by_cell": {"cell 1": {"search": "5 paths that a learned potential proposed, 245 pulls and 9 bands met 105 sites and 36 converged saddles, in 11,186 force calls, of which the last 5,047 gained little or nothing.", "barrier_eV": {"r²SCAN": 3.7, "r²SCAN+rVV10": 3.68, "PBEsol": 3.34, "HSE06": 3.68, "DD-PBE0": 3.65}, "r²SCAN": {"lowest_site": {"film's_bonds_changed": {"broken": {"Nb–O": 1}}, "guest's_Bader_charge_e": 1.68, "cell's_moment_μB": 0, "film's_strain_energy_eV": 1.08, "atoms_within_3.6_Å_of_the_guest_xyz": "O -1.51 0.87 1.99; O 0.83 -2.56 -0.38; O -0.11 -1.70 2.15; O 0.72 1.30 -2.33; O 2.07 1.85 0.16; O 2.75 -0.66 -0.76; O -2.90 -0.55 0.28; O -1.99 1.42 -1.76; O -0.28 3.05 -0.42; Nb 1.40 2.78 -1.38; O 0.78 0.55 3.36; O -1.74 -3.05 0.51; Nb -0.11 -3.40 1.12"}, "highest_top": {"distance_from_the_lowest_site_Å": 5.8, "film's_bonds_changed_since_then": {"broken": {"Nb–O": 3}, "made": {"Nb–O": 2}}, "neighbours_Å": "O 2.43, O 2.49, O 2.59, O 2.60, O 2.66, O 2.77, O 3.05, O 3.07, O 3.23, O 3.32", "guest's_Bader_charge_e": 1.6, "cell's_moment_μB": 0, "film's_strain_energy_eV": 3.62, "atoms_within_3.6_Å_of_the_guest_xyz": "O 1.86 1.51 0.42; O 0.76 0.03 2.37; O -2.55 0.24 -0.38; O -0.49 1.91 -1.69; O -1.05 -2.05 -1.33; O 1.15 -2.42 0.68; O 1.45 -1.79 -2.01; O -1.38 -1.97 1.91; O -1.99 0.41 2.51; Nb -2.58 -1.06 -1.66; O -1.88 2.65 0.65; Nb 0.65 -3.10 -1.00; Nb 2.53 1.03 2.03; O 1.77 0.78 -2.85; Nb 1.35 2.44 -2.16; Nb -0.50 -0.78 3.46"}, "hops": [{"top_eV": 3.38, "neighbours_at_the_top_Å": "O 2.41, O 2.62, O 2.65, O 2.67, O 2.73, O 3.01, O 3.04, O 3.06, O 3.32", "next_site_eV": 2.22, "neighbours_there_Å": "O 2.50, O 2.56, O 2.69, O 2.77, O 2.81, O 2.83, O 3.11, O 3.16, O 3.27, O 3.31", "guest_moves_Å": 3.8, "film's_largest_move_Å": 3.2, "lesser_sites_passed": 7}, {"top_eV": 3.5, "neighbours_at_the_top_Å": "O 2.46, O 2.59, O 2.67, O 2.68, O 2.69, O 2.75, O 2.78, O 2.82, O 3.18, O 3.40", "next_site_eV": 1.99, "neighbours_there_Å": "O 2.57, O 2.60, O 2.66, O 2.72, O 2.75, O 2.76, O 2.77, O 2.86, O 2.94, O 2.97, O 3.24", "guest_moves_Å": 3.5, "film's_largest_move_Å": 3.2, "lesser_sites_passed": 2}, {"top_eV": 3.57, "neighbours_at_the_top_Å": "O 2.48, O 2.58, O 2.60, O 2.70, O 2.77, O 2.88, O 3.06, O 3.06", "next_site_eV": 1.96, "neighbours_there_Å": "O 2.42, O 2.51, O 2.58, O 2.58, O 2.66, O 2.75, O 2.76, O 3.02, O 3.25, O 3.35", "guest_moves_Å": 3.2, "film's_largest_move_Å": 0.8, "lesser_sites_passed": 1}, {"top_eV": 3.04, "neighbours_at_the_top_Å": "O 2.45, O 2.46, O 2.56, O 2.57, O 2.60, O 2.80, O 3.14, O 3.21, O 3.26", "next_site_eV": 1.64, "neighbours_there_Å": "O 2.55, O 2.56, O 2.62, O 2.69, O 2.77, O 2.79, O 2.79, O 3.07, O 3.12, O 3.16, O 3.16", "guest_moves_Å": 4.5, "film's_largest_move_Å": 0.8, "lesser_sites_passed": 1}, {"top_eV": 3.7, "neighbours_at_the_top_Å": "O 2.43, O 2.49, O 2.59, O 2.60, O 2.66, O 2.77, O 3.05, O 3.07, O 3.23, O 3.32", "next_site_eV": 2.31, "neighbours_there_Å": "O 2.49, O 2.60, O 2.67, O 2.70, O 2.70, O 2.75, O 2.81, O 2.83, O 3.32", "guest_moves_Å": 4.5, "film's_largest_move_Å": 1.4, "lesser_sites_passed": 4}, {"top_eV": 3.59, "neighbours_at_the_top_Å": "O 2.53, O 2.55, O 2.58, O 2.62, O 2.66, O 2.85, O 3.31, O 3.31, O 3.38", "next_site_eV": 1.33, "neighbours_there_Å": "O 2.57, O 2.60, O 2.64, O 2.73, O 2.75, O 2.83, O 2.89, O 3.04, O 3.24, O 3.26", "guest_moves_Å": 6.2, "film's_largest_move_Å": 1.5, "lesser_sites_passed": 2}], "film's_bonds_changed_at_the_end": {"made": {"Nb–O": 1}}, "lasting_change_in_the_film_eV": 0.0}}, "cell 2": {"search": "5 paths that a learned potential proposed, 314 pulls and 14 bands met 139 sites and 35 converged saddles, in 14,005 force calls, of which the last 4,806 gained little or nothing.", "barrier_eV": {"r²SCAN+rVV10": 2.9, "PBEsol": 2.75, "HSE06": 3.14, "DD-PBE0": 3.09}, "r²SCAN": {"lowest_site": {"film's_bonds_changed": {"broken": {"Nb–O": 3}, "made": {"Nb–O": 5}}, "neighbours_Å": "O 2.55, O 2.58, O 2.67, O 2.70, O 2.79, O 2.84, O 3.12, O 3.21, O 3.34", "guest's_Bader_charge_e": 1.66, "cell's_moment_μB": 0, "film's_strain_energy_eV": 0.58, "atoms_within_3.6_Å_of_the_guest_xyz": "O 0.10 -2.47 0.62; O -1.67 1.42 1.36; O 0.17 0.99 -2.47; O 1.02 2.31 0.95; O -2.13 -0.54 -1.71; O -1.91 -1.18 1.74; O -1.15 2.75 -0.92; O 1.58 -1.09 2.58; O 2.69 -1.99 -0.05; Nb 1.75 -2.65 1.54; Nb -0.98 3.22 1.09; O 2.60 -0.39 -2.46"}, "highest_top": {"distance_from_the_lowest_site_Å": 3.6, "film's_bonds_changed_since_then": {"broken": {"Nb–O": 2}, "made": {"Nb–O": 3}}, "neighbours_Å": "O 2.55, O 2.63, O 2.64, O 2.72, O 2.79, O 2.90, O 2.99, O 3.35", "guest's_Bader_charge_e": 1.63, "cell's_moment_μB": 0, "film's_strain_energy_eV": 2.12, "atoms_within_3.6_Å_of_the_guest_xyz": "O -2.43 -0.39 -0.69; O -0.90 1.57 -1.91; O -1.11 -2.17 1.03; O -0.62 -2.03 -1.70; O 1.75 2.16 0.18; O 2.83 -0.63 -0.06; O 1.62 0.38 2.49; Nb 2.74 0.87 1.12; Nb -2.22 -2.31 -0.43; O -1.09 0.06 3.17; Nb -2.74 1.59 -1.18; O 0.98 -3.27 0.11"}, "hops": [{"neighbours_at_the_top_Å": "O 2.55, O 2.63, O 2.64, O 2.72, O 2.79, O 2.90, O 2.99, O 3.35", "next_site_eV": 1.76, "neighbours_there_Å": "O 2.52, O 2.54, O 2.61, O 2.63, O 2.65, O 2.78, O 2.83, O 2.98", "guest_moves_Å": 5.2, "film's_largest_move_Å": 1.0, "lesser_sites_passed": 2}, {"top_eV": 2.82, "neighbours_at_the_top_Å": "O 2.53, O 2.55, O 2.57, O 2.65, O 2.73, O 2.78, O 2.94, O 3.01", "next_site_eV": 1.22, "neighbours_there_Å": "O 2.53, O 2.55, O 2.65, O 2.74, O 2.77, O 2.78, O 3.07, O 3.22", "guest_moves_Å": 1.0, "film's_largest_move_Å": 2.6, "lesser_sites_passed": 3}, {"top_eV": 1.95, "neighbours_at_the_top_Å": "O 2.41, O 2.47, O 2.50, O 2.82, O 3.08", "next_site_eV": 0.79, "neighbours_there_Å": "O 2.62, O 2.62, O 2.69, O 2.70, O 2.84, O 2.90, O 2.92, O 3.19, O 3.19", "guest_moves_Å": 2.9, "film's_largest_move_Å": 0.4}, {"top_eV": 2.85, "neighbours_at_the_top_Å": "O 2.60, O 2.61, O 2.70, O 2.75, O 2.80, O 2.91, O 2.92, O 2.95, O 2.97, O 3.15, O 3.23, O 3.24", "next_site_eV": 1.56, "neighbours_there_Å": "O 2.57, O 2.64, O 2.68, O 2.69, O 2.72, O 2.92, O 2.96, O 3.04, O 3.14, O 3.19, O 3.21, O 3.28", "guest_moves_Å": 5.7, "film's_largest_move_Å": 1.9, "lesser_sites_passed": 2}, {"top_eV": 2.41, "neighbours_at_the_top_Å": "O 2.53, O 2.65, O 2.68, O 2.69, O 2.72, O 3.04, O 3.08, O 3.13, O 3.26, O 3.40", "next_site_eV": 0.39, "neighbours_there_Å": "O 2.72, O 2.75, O 2.83, O 2.83, O 2.86, O 2.88, O 2.96, O 3.07, O 3.07, O 3.16, O 3.28", "guest_moves_Å": 1.8, "film's_largest_move_Å": 2.6, "lesser_sites_passed": 1}, {"top_eV": 1.72, "neighbours_at_the_top_Å": "O 2.36, O 2.44, O 2.61, O 2.62, O 2.65, O 2.75, O 3.09, O 3.35, O 3.35", "next_site_eV": 1.2, "neighbours_there_Å": "O 2.37, O 2.58, O 2.60, O 2.61, O 2.62, O 2.67, O 2.82, O 3.10", "guest_moves_Å": 3.6, "film's_largest_move_Å": 0.5}], "film's_bonds_changed_at_the_end": {"broken": {"Nb–O": 1}, "made": {"Nb–O": 1}}, "lasting_change_in_the_film_eV": 0.04}}}, "run_times": ["further relaxations at one charge, in r²SCAN at the searches' cutoff, in our DFT code, 2 runs (106 atoms): 70 to 73 s each on one H100.", "a stretch of the search for hops, in r²SCAN at the searches' cutoff, in our DFT code, 5 runs (106 atoms): 295 to 686 s each on one H100.", "searches for saddles and their ends with a learned potential, and not DFT, 4 runs (106 atoms): 791 to 1,003 s each on one shared H100.", "saddles from proposed paths, in r²SCAN at the searches' cutoff, in our DFT code, 2 runs (106 atoms): 114 to 121 s each on one H100.", "single points in r²SCAN, with the search for lower states, in our DFT code, 7 runs (105 to 106 atoms): 292 to 668 s each on 8 vCPUs (AMD EPYC 9755).", "single points in r²SCAN, then r²SCAN+rVV10, then PBEsol, with the search for lower states, in our DFT code, 6 runs (106 atoms): 116 to 175 s each on 8 vCPUs (AMD EPYC 9755).", "single points in HSE06, then DD-PBE0, with the search for lower states, in our DFT code, 6 runs (106 atoms): 15 to 32 s each on one H100.", "relaxations of the film with the guest taken out, in r²SCAN at the searches' cutoff, in our DFT code, 2 runs (105 atoms): 283 to 330 s each on 4 vCPUs (AMD EPYC 9755).", "bands that could complete a lower chain, in r²SCAN at the searches' cutoff, in our DFT code, 2 runs (106 atoms): 20 to 37 s each on one H100."]}